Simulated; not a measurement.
{"formula": "YCu4Au8", "space_group": "I4/mmm", "property": "orbital make-up of the electronic states", "method": {"name": "r²SCAN, with Löwdin's projections of the states", "program": "our DFT code", "known_error": "In our tests on 61 crystals, our DFT code and VASP agreed within 0.05 eV on a centre and 1 point on a share nine times in ten, but another choice of orbitals often changes a share by 10 to 60% of itself, and typically moves a centre by 0.1 eV, or by 0.3 for an early metal's d and 0.7 for a metal's p."}, "notes": ["Our DFT code projects the states on free atoms' orbitals, made orthogonal by Löwdin's method, and our own script averages over energy, so counts and shares are approximate.", "A shell's centre is the mean energy of the middle 80% of its filled states, over all its element's atoms, and its marks are the means around their 10% and 90% points. Its count includes its share of the bonds, so a formally empty shell has one too.", "Energies are from the Fermi level, and states are counted down to −12 eV, or −17 for Y 4d. A shell may have gaps between its marks, so its centre is a mean and needn't be a level. Weight in a distant band can pull a mark far out, and the centre too.", "Densities of states are of both spins, and are converged to about 5%, except beside narrow peaks and in dips. Those at the Fermi level are averaged over about 0.1 eV, so beside a steep edge they take in its tail.", "The d shell of Y is wide enough to take in part of the neighbours' states, so its weight in the filled states and at the Fermi level can be too high.", "These states are calculated without spin–orbit coupling, which would split Au 5d."], "caution": "Some of these results are doubtful; see the notes after them.", "structure": {"cell": {"a": 9.082, "c": 5.243}, "sites": [["Y", "2a", 0, 0, 0], ["Cu", "8f", 0.25, 0.25, 0.25], ["Au", "8i", 0.3356, 0, 0], ["Au", "8j", 0.2813, 0.5, 0]], "relaxed_in": "r²SCAN", "starting_structure": "a calculated one from the Alexandria database"}, "values": {"filled_shells": {"Y 4d": {"electrons_per_atom": 2.0, "centre_eV": -3.48, "lower_mark_eV": -6.7, "upper_mark_eV": -0.4}, "Cu 3d": {"electrons_per_atom": 9.8, "centre_eV": -2.67, "lower_mark_eV": -4.6, "upper_mark_eV": -1.8}, "Au 5d": {"electrons_per_atom": 9.7, "centre_eV": -4.7, "lower_mark_eV": -6.4, "upper_mark_eV": -2.5}}, "states_at_the_fermi_level_per_eV_per_atom": 0.29, "mean_states_per_eV_per_atom_in_ranges_from_the_fermi_level": {"−1.5 to 0 eV": 0.33, "−0.3 to 0 eV": 0.28, "0 to 0.3 eV": 0.3, "0 to 1.5 eV": 0.36}, "shares_at_the_fermi_level_percent": {"Au 5d": 16, "Y 4d": 14, "Cu 3d": 12, "the rest": 58}, "states_at_the_fermi_level_per_eV_per_atom_of_its_element": {"Y 4d": 0.55, "Cu 3d": 0.11, "Au 5d": 0.074}}, "ground_state": {"method": "r²SCAN", "program": "our DFT code", "energy_above_hull_meV_per_atom": 0, "magnetic_order": "none"}, "notes_on_the_results": {"notes": ["Within 1.5 eV of the Fermi level the density of states, per eV and atom and averaged over about 0.1 eV, is highest (0.42) at the upper end of that range. Within 1.5 eV of the Fermi level it is lowest (0.26) at −0.30 eV.", "The rest of the states lies in shells that aren't named, such as most elements' outer s, or in no orbital, as between the atoms. At the Fermi level it is so large that the named shells are a poor description. Most metals' empty p shells aren't projected on, so their neighbours' counts and shares take in part of that weight."]}, "run_times": {"this_property": ["Our DFT code, r²SCAN single point with density of states (13 atoms, 8×8×8 k-mesh, 15×15×15 k-mesh for the density of states): 38 s on 16 vCPUs (AMD EPYC)."]}}